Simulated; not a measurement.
{"formula": "ScTa5Ru6", "space_group": "Cmmm", "property": "plasma frequency and Fermi velocity", "method": {"name": "r²SCAN", "program": "The DFT code and BoltzTraP2 26.3.1", "known_error": "In our tests on 28 metals, its plasma frequencies missed the measured ones by 13% in the median and were mostly too high, most of all in the magnets Fe and FeSn, at 1.7 and 2.6 times the measured."}, "notes": ["BoltzTraP2 interpolated the bands from 9255 irreducible k-points. The sums over the Fermi surface are at 300 K, without spin–orbit coupling. The plasma frequency is Drude's, unscreened. All electrons are taken to have one mean free path λ, which isn't calculated. Correlations that make electrons heavier are left out.", "These are the figures of the magnetic order that is given, and can change much with that order.", "The remaining notes are on the crystal's structure and ground state.", "The magnetic orders were compared without spin–orbit coupling, which is strong on Ru, and can change which is lowest."], "caution": "The crystal's structure or ground state is in some doubt; see the notes after the results.", "values": {"plasma_frequency_eV": 4.45, "rms_fermi_velocity_1e5_m_per_s": 3.87, "resistivity_times_mean_free_path_1e-16_ohm_m2": 10.9, "lowest_plasma_frequency_eV": 3.96, "highest_plasma_frequency_eV": 4.72, "resistivity_times_mean_free_path_along_best_axis_1e-16_ohm_m2": 9.63, "resistivity_times_mean_free_path_along_worst_axis_1e-16_ohm_m2": 13.3, "spin_polarisation_of_current_percent": 16}, "structure": {"cell": {"a": 4.483, "b": 13.47, "c": 6.274}, "sites": [["Sc", "2a", 0, 0, 0], ["Ta", "2d", 0, 0, 0.5], ["Ta", "4i", 0, 0.3323, 0], ["Ta", "4j", 0, 0.3319, 0.5], ["Ru", "4l", 0, 0.5, 0.2529], ["Ru", "8n", 0, 0.1664, 0.2509]], "relaxed_in": "r²SCAN", "starting_structure": "a calculated one from the Alexandria database"}, "ground_state": {"method": "r²SCAN", "program": "dft", "energy_above_hull_meV_per_atom": 62, "magnetic_order": "ferromagnetic", "kind_of_order_is_decided_in_this_method": false}, "notes_on_the_results": {"notes": ["The plasma frequency is 4.72 eV along c, 4.63 along a and 3.96 along b, with a root mean square of 4.45.", "The resistivity times λ is 9.63 × 10⁻¹⁶ Ω m² along c, 10.3 along a and 13.3 along b, with a harmonic mean of 10.9.", "The mean plasma frequency is 3.40 eV for the majority spin and 2.88 eV for the minority spin, which add in squares. In these sums the two spins have 0.62 and 0.17 states per eV and atom, with root-mean-square velocities of 3.34 and 5.36 × 10⁵ m/s. With one relaxation time, the current's spin polarisation is 16%, in favour of the majority spin.", "The remaining notes are on the crystal's structure and ground state.", "The magnetic order is undecided, since the lowest states are too close to rank with confidence. DFT often gives a metal weak moments that the real one lacks, so this one's may not be real."]}, "run_times": {"this_property": ["r²SCAN single point with band energies, 41 runs (12 atoms, 480 k-points, spin-polarised): from 32 s (bands at 192 k-points) to 62 s (bands at 423 k-points) on 16 vCPUs (AMD EPYC), summing to 30 min.", "BoltzTraP2, band interpolation and Boltzmann transport, 4 runs (12 atoms): from 8 s (21 bands, 83 irreducible k-points) to 16 s (22 bands, 1,222 irreducible k-points) on 4 vCPUs (Intel Xeon), summing to 42 s.", "BoltzTraP2, band interpolation and Boltzmann transport, 2 runs (12 atoms, 22 bands): 47 s (3,381 irreducible k-points) and 5.5 min (9,255 irreducible k-points) on 32 vCPUs.", "Together these used 11 vCPU-hours."]}}